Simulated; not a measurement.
{"formula": "Cd2V2O7", "space_group": "P-1", "property": "electric field gradients and quadrupole couplings", "method": {"name": "r²SCAN", "program": "dft", "known_error": "In our tests on 74 crystals, 83 quadrupole couplings of various elements lay typically 10% from the measured ones, and within 25% four times in five, though small ones can be far off."}, "notes": ["The gradients are for atoms at rest. Vzz is the tensor's principal value of largest size. A coupling is the size of eQVzz/h, for the isotope's tabulated quadrupole moment Q (Stone, IAEA, INDC(NDS)-0833, 2021). A site's number counts its element's sites in the structure's order.", "The remaining notes are on the crystal's structure and ground state.", "A real form can lie above another if it is made at high pressure or temperature. DFT can also misrank two forms, as r²SCAN puts rutile above anatase, and hcp Co above bcc.", "In our tests on thirteen oxides of pentavalent V, the gap in r²SCAN was from 13% narrower than the measured one to 30% wider, and more often wider."], "values": {"sites": {"Cd1": {"Vzz_1e21_V_per_m2": -5.32, "asymmetry": 0.48}, "Cd2": {"Vzz_1e21_V_per_m2": 7.13, "asymmetry": 0.38}, "V1": {"Vzz_1e21_V_per_m2": 4.83, "asymmetry": 0.38, "Vzz_axis": "at 89° to its shortest bond (to O)", "isotope": "51V", "quadrupole_coupling_size_MHz": 6.07, "highest_NQR_line_MHz": 1.28}, "V2": {"Vzz_1e21_V_per_m2": 1.57, "asymmetry": 0.57, "Vzz_axis": "at 56° to its shortest bond (to O)", "isotope": "51V", "quadrupole_coupling_size_MHz": 1.98, "highest_NQR_line_MHz": 0.409}, "O1": {"Vzz_1e21_V_per_m2": -4.22, "asymmetry": 0.47, "isotope": "17O", "quadrupole_coupling_size_MHz": 2.61, "highest_NQR_line_MHz": 0.754}, "O2": {"Vzz_1e21_V_per_m2": -3.68, "asymmetry": 0.19, "isotope": "17O", "quadrupole_coupling_size_MHz": 2.28, "highest_NQR_line_MHz": 0.678}, "O3": {"Vzz_1e21_V_per_m2": -3.25, "asymmetry": 0.22, "isotope": "17O", "quadrupole_coupling_size_MHz": 2.01, "highest_NQR_line_MHz": 0.598}, "O4": {"Vzz_1e21_V_per_m2": -3.28, "asymmetry": 0.1, "isotope": "17O", "quadrupole_coupling_size_MHz": 2.03, "highest_NQR_line_MHz": 0.608}, "O5": {"Vzz_1e21_V_per_m2": 1.31, "asymmetry": 0.73, "isotope": "17O", "quadrupole_coupling_size_MHz": 0.812, "highest_NQR_line_MHz": 0.225}, "O6": {"Vzz_1e21_V_per_m2": -5.27, "asymmetry": 0.25, "isotope": "17O", "quadrupole_coupling_size_MHz": 3.26, "highest_NQR_line_MHz": 0.966}, "O7": {"Vzz_1e21_V_per_m2": 3.27, "asymmetry": 0.74, "isotope": "17O", "quadrupole_coupling_size_MHz": 2.02, "highest_NQR_line_MHz": 0.559}}}, "structure": {"cell": {"a": 6.591, "b": 6.902, "c": 7.009, "alpha": 83.19, "beta": 63.95, "gamma": 79.79}, "sites": [["Cd", "2i", 0.2421, 0.339, 0.3367], ["Cd", "2i", 0.2508, 0.968, 0.7436], ["V", "2i", 0.228, 0.4554, 0.8439], ["V", "2i", 0.2903, 0.8356, 0.2418], ["O", "2i", 0.0505, 0.4145, 0.1319], ["O", "2i", 0.1383, 0.9562, 0.1095], ["O", "2i", 0.1396, 0.6681, 0.4181], ["O", "2i", 0.2711, 0.2945, 0.666], ["O", "2i", 0.3447, 0.006, 0.3755], ["O", "2i", 0.3812, 0.6451, 0.7455], ["O", "2i", 0.4577, 0.29, 0.9342]], "relaxed_in": "r²SCAN", "starting_structure": "a measured one from the Crystallography Open Database"}, "ground_state": {"method": "r²SCAN", "program": "dft", "energy_above_hull_meV_per_atom": 6, "magnetic_order": "none"}, "notes_on_the_results": {"notes": ["By Löwdin's projections, V1's d orbitals hold 3.21 electrons, and dxy + dx²−y² − (dxz + dyz)/2 − dz² is +0.20, with z along the axis of Vzz; V2's d orbitals hold 3.27 electrons, and dxy + dx²−y² − (dxz + dyz)/2 − dz² is +0.05, with z along the axis of Vzz. These counts move charge from anions to cations, so they compare only between sites with like neighbours, and to about 0.03 electron. A positive imbalance makes Vzz more positive, but uneven p orbitals, which aren't counted, often outweigh it.", "The remaining notes are on the crystal's structure and ground state.", "The crystal lies 6 meV per atom above another structure of this formula, one from the Materials Project in space group C2/m."]}, "run_times": {"this_property": ["r²SCAN single point with electric field gradients (22 atoms, 150 k-points): 17 s on 16 vCPUs (AMD EPYC).", "r²SCAN single point (22 atoms, 150 k-points): 25 s on 16 vCPUs (AMD EPYC).", "Together these used 11 vCPU-minutes."]}}